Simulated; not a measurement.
{"formula": "ScRhPd2", "space_group": "P4/mmm", "property": "Bader charges", "method": {"name": "r²SCAN, with Bader's analysis of the density", "program": "our DFT code", "known_error": "In our tests on over 100 crystals, our DFT code's and VASP's mean charges of an element differed by 0.01 e in the median, and by about 0.3 e at most, in perchlorates, where our DFT code's match a calculation with all the electrons."}, "notes": ["A Bader charge is not an oxidation state: in a salt it's usually smaller, and in an alloy it also counts how the atoms share the space.", "Our own script averages the atoms' charges, and gives any maximum of the density on a bond between two like atoms of a non-metal or metalloid to those atoms.", "Electrons between the atoms, as in an electride, count as an atom's unless the density has a maximum there."], "structure": {"cell": {"a": 3.934, "c": 3.973}, "sites": [["Sc", "1a", 0, 0, 0], ["Rh", "1c", 0.5, 0.5, 0], ["Pd", "2e", 0, 0.5, 0.5]], "relaxed_in": "r²SCAN", "starting_structure": "a calculated one from the Alexandria database"}, "values": {"mean_charges_e": {"Sc": 1.64, "Rh": -0.55, "Pd": -0.54}, "mean_basin_volumes_Å3": {"Sc": 9.6, "Rh": 17.6, "Pd": 17.1}}, "ground_state": {"method": "r²SCAN", "program": "our DFT code", "energy_above_hull_meV_per_atom": 66, "magnetic_order": "none"}, "run_times": {"this_property": ["Our DFT code, r²SCAN single point with Bader charges (4 atoms, 3,528 k-points): 19 s on 4 vCPUs (AMD EPYC)."]}}